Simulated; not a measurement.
{"formula": "RbBa2(N3)5", "space_group": "P2/c", "property": "surface energy and band edges", "of": {"face": "(2 1 0)", "termination": "3 N, with 2 N at 0.16 Å, 3 N at 0.31 Å and RbBa2N3 at 0.61 Å beneath it as cut"}, "method": {"name": "r²SCAN on a slab, with HSE06 for the band edges that are marked so", "program": "dft", "known_error": "In our tests on ten faces, ionisation energies were on average 0.4 eV off in HSE06 and 0.8 in r²SCAN, and up to 1.1 and 1.7 too low (MgO), and seven faces' affinities 0.3 and 0.4 eV off on average, and up to 0.9 and 1.2; the surface energy is untested."}, "notes": ["The band edges are the crystal's own, and leave out the face's states in the gap.", "The cut breaks 10.3 Ba–N (2.85 to 3.28 Å) and 6.2 Rb–N (3.05 to 3.33 Å) bonds per nm², for the two new faces together.", "The slab is bare and stoichiometric. A learned potential (PET-OMat) chose its cut and starting positions, from which r²SCAN relaxed it, with its middle held. A reconstruction may have been missed.", "The remaining notes are on the crystal's structure and ground state.", "r²SCAN makes azides too stable beside N₂. So an azide can seem stable though the real one would release energy by giving off N₂.", "The gap in r²SCAN is typically 20 to 30% too narrow, by our tests."], "values": {"surface_energy_J_per_m2": 0.28, "ionisation_energy_eV": 5.96, "electron_affinity_eV": 1.69, "ionisation_energy_hse06_eV": 6.48, "electron_affinity_hse06_eV": 1.38, "gap_at_face_eV": 3.87, "filled_surface_states_above_valence_top_eV": 0.41, "tensile_surface_stress_averaged_over_directions_N_per_m": 0.2, "outer_atoms_move_out_from_slab_middle_A": {"N": {"least": -0.14, "greatest": 0.17}}}, "structure": {"cell": {"a": 8.705, "b": 5.642, "c": 14.606, "beta": 126.47}, "sites": [["Rb", "2e", 0, 0.0785, 0.25], ["Ba", "4g", 0.3126, 0.4974, 0.0502], ["N", "2a", 0, 0, 0], ["N", "2d", 0.5, 0, 0], ["N", "2f", 0.5, 0.0046, 0.25], ["N", "2f", 0.5, 0.2122, 0.25], ["N", "2f", 0.5, 0.7968, 0.25], ["N", "4g", 0.0889, 0.4937, 0.1365], ["N", "4g", 0.1336, 0.0037, 0.9985], ["N", "4g", 0.1626, 0.4398, 0.7305], ["N", "4g", 0.2353, 0.3751, 0.8239], ["N", "4g", 0.4277, 0.1733, 0.4468]], "relaxed_in": "r²SCAN", "starting_structure": "a measured one from the Crystallography Open Database", "slab": {"atoms": 216, "thickness_A": 17.8, "surface_cell": {"a": 14.25, "b": 14.61, "gamma": 111.3}}}, "ground_state": {"method": "r²SCAN", "program": "dft", "energy_above_hull_meV_per_atom": 49, "magnetic_order": "none"}, "run_times": {"this_property": ["The learned potential PET-OMat, first guess at the structure, which DFT may not use (36 atoms): 16 s on 4 vCPUs (AMD EPYC).", "The learned potential PET-OMat, screening and relaxations of candidate slabs, 5 runs: from 10 s (at most 128 atoms) to 19 min (at most 128 atoms, 14 faces) on 16 vCPUs, summing to 33 min.", "r²SCAN single point, 13 runs: from 9 s (36 atoms, 36 k-points) to 78 s (108 atoms, 8 k-points, cell with vacuum) on 16 vCPUs, summing to 7.9 min.", "r²SCAN relaxation in a fixed cell, 6 runs (cell with vacuum): from 40 s (36 atoms, 6 k-points, 9 steps) to 6.3 min (216 atoms, 4 k-points, 10 steps) on 16 vCPUs (Intel Xeon), summing to 14 min.", "r²SCAN single point with band energies, 3 runs (cell with vacuum): from 3.6 min (72 atoms, 12 k-points, bands at 29 k-points) to 10 min (216 atoms, 4 k-points, bands at 14 k-points) on 16 vCPUs (Intel Xeon), summing to 19 min.", "r²SCAN single point with band energies, 2 runs (36 atoms, bands at 1 k-point): 18 s (12 k-points) and 20 s (18 k-points) on 4 vCPUs (Intel Xeon).", "HSE06 single point with band energies (36 atoms, 12 k-points, bands at 1 k-point): 13 s on 16 vCPUs (AMD EPYC).", "HSE06 single point, 2 runs (cell with vacuum): 2.6 min (72 atoms, 3 k-points) and 3.6 min (144 atoms, 1 k-point) on 16 vCPUs (Intel Xeon).", "Together these used 21 vCPU-hours.", "These runs were for 3 cuts of its faces together."]}}